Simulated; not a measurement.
{"formula": "Ba2Ti6O11N2", "space_group": "Cm", "property": "Bader charges", "method": {"name": "r²SCAN, with Bader's analysis of the density", "program": "our DFT code", "known_error": "In our tests on over 100 crystals, our DFT code's and VASP's mean charges of an element differed by 0.01 e in the median, and by about 0.3 e at most, in perchlorates, where our DFT code's match a calculation with all the electrons."}, "notes": ["Sites are numbered by element in the order of the structure's list, and are given only where an element's atoms differ by 0.05 e or more.", "A Bader charge is not an oxidation state: in a salt it's usually smaller, and in an alloy it also counts how the atoms share the space.", "Our own script averages the atoms' charges, and gives any maximum of the density on a bond between two like atoms of a non-metal or metalloid to those atoms.", "The remaining notes are on the crystal's structure and ground state.", "The gap in r²SCAN is typically 20 to 30% too narrow, by our tests."], "caution": "The crystal's structure or ground state is in some doubt; see the notes after the results.", "values": {"mean_charges_e": {"Ba": 1.62, "Ti": 2.25, "O": -1.26, "N": -1.47}, "charges_of_unlike_sites_e": {"Ti1": 2.22, "Ti2": 2.29, "Ti3": 2.23, "Ti4": 2.16, "Ti5": 2.31, "Ti6": 2.31, "O1": -1.3, "O2": -1.3, "O3": -1.23, "O4": -1.22, "O5": -1.26, "O6": -1.24, "O7": -1.23, "O8": -1.19, "O9": -1.3, "O10": -1.31, "O11": -1.26}, "mean_basin_volumes_Å3": {"Ba": 23.8, "Ti": 7.2, "O": 13.7, "N": 14.5}}, "structure": {"cell": {"a": 15.396, "b": 3.874, "c": 9.194, "beta": 97.98}, "sites": [["Ba", "2a", 0, 0, 0], ["Ba", "2a", 0.099, 0, 0.5383], ["Ti", "2a", 0.3026, 0, 0.9843], ["Ti", "2a", 0.3832, 0, 0.3237], ["Ti", "2a", 0.435, 0, 0.6761], ["Ti", "2a", 0.6652, 0, 0.8581], ["Ti", "2a", 0.7226, 0, 0.2031], ["Ti", "2a", 0.7901, 0, 0.5362], ["O", "2a", 0.2546, 0, 0.1928], ["O", "2a", 0.3079, 0, 0.5186], ["O", "2a", 0.3838, 0, 0.8536], ["O", "2a", 0.4262, 0, 0.1552], ["O", "2a", 0.4762, 0, 0.4687], ["O", "2a", 0.6263, 0, 0.067], ["O", "2a", 0.6834, 0, 0.3806], ["O", "2a", 0.718, 0, 0.6711], ["O", "2a", 0.7952, 0, 0.0152], ["O", "2a", 0.8494, 0, 0.3356], ["O", "2a", 0.909, 0, 0.6475], ["N", "2a", 0.1918, 0, 0.8751], ["N", "2a", 0.549, 0, 0.7643]], "relaxed_in": "r²SCAN", "starting_structure": "a calculated one from the Alexandria database"}, "ground_state": {"method": "r²SCAN", "program": "our DFT code", "energy_above_hull_meV_per_atom": 26, "magnetic_order": "none"}, "notes_on_the_results": {"notes": ["The remaining notes are on the crystal's structure and ground state.", "Another structure of this formula, one from the Materials Project in space group Cm too but with its atoms arranged differently, lies 10 meV per atom below the crystal."]}, "run_times": {"this_property": ["Our DFT code, r²SCAN single point with Bader charges (21 atoms, 144 k-points): 24 s on 16 vCPUs (AMD EPYC)."]}}